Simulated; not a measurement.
{"formula": "CaPdTe", "space_group": "P6_3/mmc", "property": "plasma frequency and Fermi velocity", "method": {"name": "r²SCAN", "program": "The DFT code and BoltzTraP2 26.3.1", "known_error": "In our tests on 28 metals, its plasma frequencies missed the measured ones by 13% in the median and were mostly too high, most of all in the magnets Fe and FeSn, at 1.7 and 2.6 times the measured."}, "caution": "Some of these results are doubtful; see the notes after them.", "values": {"plasma_frequency_eV": null, "rms_fermi_velocity_1e5_m_per_s": null, "resistivity_times_mean_free_path_1e-16_ohm_m2": null}, "structure": {"cell": {"a": 4.58, "c": 7.959}, "sites": [["Ca", "2a", 0, 0, 0], ["Pd", "2c", "1/3", "2/3", 0.25], ["Te", "2d", "1/3", "2/3", 0.75]], "relaxed_in": "r²SCAN", "starting_structure": "a calculated one, made by putting other elements into a structure from the Materials Project or the Crystallography Open Database and relaxing it with the learned potential PET-OMat"}, "ground_state": {"method": "r²SCAN", "program": "dft", "energy_above_hull_meV_per_atom": 79, "magnetic_order": "none"}, "notes_on_the_results": {"notes": ["The sums over the Fermi surface are at 300 K, without spin–orbit coupling. The plasma frequency is Drude's, unscreened. All electrons are taken to have one mean free path λ, which isn't calculated. Correlations that make electrons heavier are left out. The figures below failed a check, so they are only a guide, and aren't given as values.", "The plasma frequency is 0.26 eV in the ab plane and 0.07 along c, with a root mean square of 0.22. The root-mean-square velocity is 4.34 × 10⁵ m/s. On their own k-mesh, these sums have 0.002 states per eV and atom at the Fermi level.", "The resistivity times λ is 3600 × 10⁻¹⁶ Ω m² in the ab plane and 27000 along c, with a harmonic mean of 5000. A product of over 999 isn't given as a value, since it is only rough, and the k-mesh's noise can make it far too low.", "With under 0.02 states per eV and atom at the Fermi level the sums are unsure, since the k-meshes may miss or misjudge such small pockets of carriers. The valence and conduction bands overlap by next to nothing, if at all, so the number of carriers depends strongly on the temperature.", "These figures aren't quite converged: between the two densest k-meshes that were used, the lowest, the middle and the highest plasma frequency differ by 0.00, 0.01 and 0.01 eV, and their root mean square by 3%.", "A plasma frequency under 0.2 eV may be mostly the k-mesh's noise.", "A check of the slopes at some points suggests that the interpolation makes the plasma frequency about 5% too high.", "The remaining notes are on the crystal's structure and ground state.", "The ground state's bands, in r²SCAN, touch or overlap only slightly, and that functional can close a real gap."]}, "run_times": {"this_property": ["r²SCAN single point with band energies, 2 runs (6 atoms, 405 k-points): 11 s (bands at 56 k-points) and 19 s (bands at 120 k-points) on 4 vCPUs (AMD EPYC).", "r²SCAN single point with band energies, 19 runs (6 atoms, 405 k-points): from 6 s (bands at 320 k-points) to 28 s (bands at 1,700 k-points) on 16 vCPUs (AMD EPYC), summing to 5.4 min.", "BoltzTraP2, band interpolation and Boltzmann transport, 5 runs (6 atoms, 4 bands): from 2 s (120 irreducible k-points) to 25 s (1,848 irreducible k-points) on 4 vCPUs (AMD EPYC), summing to 38 s.", "BoltzTraP2, band interpolation and Boltzmann transport, 2 runs (6 atoms, 4 bands): 2.3 min (5,100 irreducible k-points) and 25 min (14,112 irreducible k-points) on 32 vCPUs (Intel Xeon).", "Together these used 16 vCPU-hours."]}}